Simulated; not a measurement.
{"formula": "CaCuSi", "space_group": "P6_3/mmc", "property": "plasma frequency and Fermi velocity", "method": {"name": "r²SCAN", "program": "The DFT code and BoltzTraP2 26.3.1", "known_error": "In our tests on 28 metals, its plasma frequencies missed the measured ones by 13% in the median and were mostly too high, most of all in the magnets Fe and FeSn, at 1.7 and 2.6 times the measured."}, "notes": ["BoltzTraP2 interpolated the bands from 816 irreducible k-points. The sums over the Fermi surface are at 300 K, without spin–orbit coupling. The plasma frequency is Drude's, unscreened. All electrons are taken to have one mean free path λ, which isn't calculated. Correlations that make electrons heavier are left out.", "These are the figures of the magnetic order that is given, and can change much with that order."], "caution": "The crystal's structure or ground state is in some doubt; see the notes after the results.", "structure": {"cell": {"a": 4.018, "c": 8.618}, "sites": [["Ca", "2a", 0, 0, 0], ["Cu", "2c", "1/3", "2/3", 0.25], ["Si", "2d", "1/3", "2/3", 0.75]], "relaxed_in": "r²SCAN", "starting_structure": "a calculated one from the Alexandria database"}, "values": {"plasma_frequency_eV": 5.14, "rms_fermi_velocity_1e5_m_per_s": 5.76, "resistivity_times_mean_free_path_1e-16_ohm_m2": 13.2, "lowest_plasma_frequency_eV": 2.03, "highest_plasma_frequency_eV": 6.13, "resistivity_times_mean_free_path_along_best_axis_1e-16_ohm_m2": 9.98, "resistivity_times_mean_free_path_along_worst_axis_1e-16_ohm_m2": 38.2, "spin_polarisation_of_current_percent": -8}, "ground_state": {"method": "r²SCAN", "program": "dft", "energy_above_hull_meV_per_atom": 12, "magnetic_order": "ferromagnetic", "kind_of_order_is_decided_in_this_method": false}, "notes_on_the_results": {"notes": ["The plasma frequency is 6.13 eV in the ab plane and 2.03 along c, with a root mean square of 5.14.", "The resistivity times λ is 9.98 × 10⁻¹⁶ Ω m² in the ab plane and 38.2 along c, with a harmonic mean of 13.2.", "The mean plasma frequency is 3.48 eV for the majority spin and 3.78 eV for the minority spin, which add in squares. In these sums the two spins have 0.14 and 0.47 states per eV and atom, with root-mean-square velocities of 8.20 and 4.82 × 10⁵ m/s. With one relaxation time, the current's spin polarisation is 8%, in favour of the minority spin.", "The remaining notes are on the crystal's structure and ground state.", "Another structure of this formula, one built by analogy with a form of CaCuSn, in space group Imm2, lies 10 meV per atom below the crystal.", "DFT often gives a metal weak moments that the real one lacks, so this one's may not be real."]}, "run_times": {"this_property": ["r²SCAN single point with band energies (6 atoms, 864 k-points, bands at 76 k-points, spin-polarised): 17 s on 4 vCPUs (AMD EPYC).", "r²SCAN single point with band energies, 6 runs (6 atoms, 864 k-points, spin-polarised): from 5 s (bands at 150 k-points) to 13 s (bands at 816 k-points) on 16 vCPUs (AMD EPYC), summing to 51 s.", "BoltzTraP2, band interpolation and Boltzmann transport, 4 runs (6 atoms): from 14 s (9 bands, 150 irreducible k-points) to 26 s (10 bands, 816 irreducible k-points) on 4 vCPUs, summing to 73 s.", "Together these used 20 vCPU-minutes."]}}